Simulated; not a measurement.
{"formula": "Sr5(BO3)3Cl", "space_group": "C222_1", "property": "band gap", "method": {"name": "HSE06, without phonons or spin–orbit coupling, but for the values that name the coupling", "program": "dft"}, "notes": ["Coordinates of k are in the reciprocal axes of the conventional cell."], "values": {"band_gap_eV": 5.66, "gap_type": "indirect", "valence_top_at": "zone-boundary point k = (0.5, 0.5, 0)", "conduction_bottom_at": "Γ", "least_direct_gap_eV": 5.78, "least_direct_gap_at": "Γ", "band_gap_with_spin_orbit_eV": 5.66}, "structure": {"cell": {"a": 10.015, "b": 14.205, "c": 7.429}, "sites": [["Sr", "4a", 0.2391, 0, 0], ["Sr", "4b", 0, 0.3655, 0.25], ["Sr", "4b", 0, 0.6378, 0.25], ["Sr", "8c", 0.1333, 0.1284, 0.5633], ["B", "4a", 0.6298, 0, 0], ["B", "8c", 0.1971, 0.212, 0.971], ["O", "4a", 0.4909, 0, 0], ["O", "8c", 0.1178, 0.1471, 0.8852], ["O", "8c", 0.1459, 0.2994, 0.0135], ["O", "8c", 0.1703, 0.3097, 0.5105], ["O", "8c", 0.1957, 0.4997, 0.1624], ["Cl", "4b", 0, 0.0528, 0.25]], "relaxed_in": "r²SCAN", "starting_structure": "a measured one from the Crystallography Open Database"}, "ground_state": {"method": "r²SCAN", "program": "dft", "energy_above_hull_meV_per_atom": 0, "band_gap_eV": 4.59, "magnetic_order": "none"}, "notes_on_the_results": {"notes": ["Spin–orbit coupling doesn't change the gap in r²SCAN on this structure, and so is taken not to change HSE06's."], "on_the_method": {"known_error": "In our tests on crystals other than halides to which it gave 4 to 6 eV, HSE06 missed 14 measured band gaps by 0.4 eV on average, nearly always too narrow, and 28 edges of absorption by as much, either way."}}, "run_times": {"this_property": ["HSE06 single point with band energies (36 atoms, 3×3×3 k-mesh, bands at 5 k-points): 84 s on 16 vCPUs (AMD EPYC).", "r²SCAN+SOC single point with band energies (36 atoms, 3×3×3 k-mesh, with a search for the band edges over many further k-points): 3.0 min on 16 vCPUs (AMD EPYC).", "Together these used 70 vCPU-minutes.", "Of these, the runs added for a study of the band edges with spin–orbit coupling (methods run: r²SCAN+SOC) used 47 vCPU-minutes.", "A calculation may also rest on runs that weren't added for it."]}}